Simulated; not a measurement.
{"formula": "C11H12N2O9", "space_group": "P-1", "property": "orbital make-up of the electronic states", "method": {"name": "r²SCAN+rVV10, with Löwdin's projections of the states", "program": "our DFT code", "known_error": "In our tests on 61 crystals, our DFT code and VASP agreed within 0.05 eV on a centre and 1 point on a share nine times in ten, but another choice of orbitals often changes a share by 10 to 60% of itself, and typically moves a centre by 0.1 eV, or by 0.3 for an early metal's d and 0.7 for a metal's p."}, "notes": ["Our DFT code projects the states on free atoms' orbitals, made orthogonal by Löwdin's method, and our own script averages over energy, so counts and shares are approximate.", "A shell's centre is the mean energy of the middle 80% of its filled states, over all its element's atoms, and its marks are the means around their 10% and 90% points. Its count includes its share of the bonds, so a formally empty shell has one too.", "What a shell has below the lowest energy that is counted, as in the 2s bands of N, O and F, is left out, so its count can be short.", "Energies are from the valence-band top, and states are counted down to −12 eV. A shell may have gaps between its marks, so its centre is a mean and needn't be a level. Weight in a distant band can pull a mark far out, and the centre too.", "The shares of the highest filled and the lowest empty state are means over any states that are degenerate with them. Those within 0.3 eV can differ, since a flatter band nearby can outweigh that state.", "The rest of the states lies in shells that aren't named, such as most elements' outer s, or in no orbital, as between the atoms.", "The remaining notes are on the crystal's structure and ground state.", "In a crystal of molecules, the gap in r²SCAN+rVV10 was typically 35 to 45% narrower than by G₀W₀ in our tests."], "structure": {"cell": {"a": 6.302, "b": 9.598, "c": 10.391, "alpha": 79.38, "beta": 79.33, "gamma": 83.82}, "sites": [["C", "2i", 0.0538, 0.1722, 0.0729], ["C", "2i", 0.2235, 0.7447, 0.3601], ["C", "2i", 0.2395, 0.1638, 0.9589], ["C", "2i", 0.2341, 0.8757, 0.3956], ["C", "2i", 0.2335, 0.617, 0.4531], ["C", "2i", 0.2571, 0.2928, 0.177], ["C", "2i", 0.2478, 0.6289, 0.5858], ["C", "2i", 0.2497, 0.8814, 0.5256], ["C", "2i", 0.256, 0.7598, 0.621], ["C", "2i", 0.2632, 0.4976, 0.6836], ["C", "2i", 0.4467, 0.285, 0.0655], ["H", "2i", 0.0408, 0.92, 0.9097], ["H", "2i", 0.0518, 0.7309, 0.9498], ["H", "2i", 0.1546, 0.3912, 0.1559], ["H", "2i", 0.1846, 0.1711, 0.8644], ["H", "2i", 0.2274, 0.9717, 0.322], ["H", "2i", 0.2479, 0.4198, 0.5048], ["H", "2i", 0.27, 0.7677, 0.7212], ["H", "2i", 0.3121, 0.2902, 0.2709], ["H", "2i", 0.3008, 0.4195, 0.8618], ["H", "2i", 0.3423, 0.0652, 0.9776], ["H", "2i", 0.4467, 0.8114, 0.913], ["H", "2i", 0.541, 0.3774, 0.0472], ["O", "2i", 0.1328, 0.1733, 0.1929], ["O", "2i", 0.2042, 0.86, 0.1482], ["O", "2i", 0.1873, 0.632, 0.188], ["O", "2i", 0.2341, 0.4911, 0.4203], ["O", "2i", 0.2629, 0.1245, 0.4776], ["O", "2i", 0.2702, 0.3788, 0.652], ["O", "2i", 0.2723, 0.516, 0.8039], ["O", "2i", 0.2713, 0.0202, 0.6805], ["O", "2i", 0.3713, 0.2811, 0.944], ["N", "2i", 0.2042, 0.7449, 0.2228], ["N", "2i", 0.2618, 0.018, 0.564]], "relaxed_in": "r²SCAN+rVV10", "starting_structure": "a measured one from the Crystallography Open Database"}, "values": {"filled_shells": {"C 2p": {"electrons_per_atom": 2.5, "centre_eV": -5.27, "lower_mark_eV": -8.8, "upper_mark_eV": -1.6}, "H 1s": {"electrons_per_atom": 0.6, "centre_eV": -5.5, "lower_mark_eV": -9.8, "upper_mark_eV": -2.1}, "O 2p": {"electrons_per_atom": 4.4, "centre_eV": -3.99, "lower_mark_eV": -8.6, "upper_mark_eV": -1.2}, "N 2p": {"electrons_per_atom": 1.8, "centre_eV": -7.99, "lower_mark_eV": -8.7, "upper_mark_eV": -6.6}}, "shares_within_0.3_eV_of_the_valence_band_top_percent": {"O 2p": 65, "C 2p": 21, "H 1s": 10, "the rest": 4}, "shares_within_0.3_eV_of_the_conduction_band_bottom_percent": {"O 2p": 42, "C 2p": 32, "N 2p": 23, "the rest": 3}, "shares_of_the_highest_filled_state_percent": {"O 2p": 64, "C 2p": 22, "H 1s": 10, "the rest": 3}, "shares_of_the_lowest_empty_state_percent": {"O 2p": 47, "N 2p": 25, "C 2p": 25, "the rest": 3}}, "ground_state": {"method": "r²SCAN+rVV10", "program": "our DFT code", "energy_above_hull_meV_per_atom": 414, "magnetic_order": "none"}, "notes_on_the_results": {"notes": ["The remaining notes are on the crystal's structure and ground state.", "Its volume ends 9% smaller than in the measured structure from which it began. The calculation leaves out thermal and zero-point expansion."]}, "run_times": {"this_property": ["Our DFT code, r²SCAN+rVV10 single point with density of states (68 atoms, 36 k-points, 324-point k-mesh for the density of states): 6.2 min on 16 vCPUs (Intel Xeon)."]}}